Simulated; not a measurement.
{"formula": "Zn4TeSe3", "space_group": "P-43m", "property": "surface energy and band edges", "of": {"face": "(2 1 1)", "terminations": ["half a plane of ZnTeSe, with Zn at 0.08 Å beneath it as cut", "half a plane of ZnTeSe, with Zn2Se2 at 1.20 Å beneath it as cut"]}, "method": {"name": "r²SCAN+rVV10 on a slab", "program": "dft"}, "notes": ["The cut leaves half of one plane on each side, and a face that ends in a whole plane can have very different values.", "The cut breaks 6.8 Zn–Se (2.46 Å) and 3.1 Zn–Te (2.58 Å) bonds per nm², for the two new faces together.", "The slab's two sides differ, so its energy and stress are their means, and any pair of numbers is in the order of the terminations.", "The slab is bare and stoichiometric. A learned potential (PET-OMat) chose its cut.", "The values leave out spin–orbit coupling.", "The remaining notes are on the crystal's structure and ground state.", "The gap in r²SCAN+rVV10 is typically 20 to 30% too narrow, by our tests.", "With spin–orbit coupling a gap in r²SCAN+rVV10 is usually too narrow, so it needn't be nearer the real one than the gap without."], "caution": "Some of these results are doubtful; see the notes after them.", "structure": {"cell": {"a": 5.754}, "sites": [["Zn", "4e", 0.2591, 0.2591, 0.2591], ["Te", "1a", 0, 0, 0], ["Se", "3c", 0, 0.5, 0.5]], "relaxed_in": "r²SCAN+rVV10", "starting_structure": "an ordered model of a disordered alloy, made by putting other elements into a structure from the Materials Project or the Crystallography Open Database and relaxing it with the learned potential PET-OMat", "slab": {"atoms": 128, "thickness_A": 18.8, "surface_cell": {"a": 8.14, "b": 19.93, "gamma": 90.0}}}, "values": {"mean_surface_energy_J_per_m2": null, "ionisation_energy_eV": null, "electron_affinity_eV": null}, "ground_state": {"method": "r²SCAN+rVV10", "program": "dft", "energy_above_hull_meV_per_atom": 20, "magnetic_order": "none"}, "notes_on_the_results": {"notes": ["As cut, the slab has an electric field inside, from a polar cut or from charge that passes between its sides, and it wasn't relaxed. Another termination of this face needn't have one. Such a field tilts a slab's levels, and makes its energy depend on its thickness. So its figures are unreliable, and none is given as a value."], "on_the_method": {"known_error": "None applies, since it gives no value."}}, "run_times": {"this_property": ["The learned potential PET-OMat, first guess at the structure, which DFT may not use (8 atoms): 8 s on 4 vCPUs (Intel Xeon).", "The learned potential PET-OMat, screening and relaxations of candidate slabs, 4 runs (at most 128 atoms): from 70 s (1 face) to 2.9 min (9 faces) on 16 vCPUs, summing to 7.7 min.", "r²SCAN+rVV10 single point, 20 runs: from 10 s (8 atoms, 171 k-points) to 8.4 min (128 atoms, 21 k-points, cell with vacuum) on 16 vCPUs (AMD EPYC), summing to 49 min.", "r²SCAN+rVV10 single point, 6 runs: from 9 s (8 atoms, 72 k-points) to 1.7 min (8 atoms, 1,176 k-points) on 4 vCPUs (AMD EPYC), summing to 3.4 min.", "r²SCAN+rVV10 relaxation in a fixed cell, 4 runs (cell with vacuum, 4 steps): from 19 s (24 atoms, 9 k-points) to 29 s (24 atoms, 6 k-points) on 16 vCPUs, summing to 92 s.", "r²SCAN+rVV10 single point with band energies, 2 runs (cell with vacuum): 45 s (32 atoms, 16 k-points, bands at 24 k-points) and 61 s (40 atoms, 12 k-points, bands at 22 k-points) on 16 vCPUs (AMD EPYC).", "r²SCAN+rVV10 single point with band energies (8 atoms, 54 k-points, bands at 1 k-point): 8 s on 4 vCPUs (AMD EPYC).", "HSE06 single point (8 atoms, 54 k-points): 13 s on 16 vCPUs (AMD EPYC).", "HSE06 single point, 2 runs (24 atoms, cell with vacuum): 5.7 min (6 k-points) and 7.1 min (9 k-points) on 16 vCPUs (AMD EPYC).", "Together these used 20 vCPU-hours.", "These runs were for 7 cuts of its faces together."]}}